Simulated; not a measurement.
{"formula": "Tl2CaNb2O7", "space_group": "C2/m", "property": "electric field gradients and quadrupole couplings", "method": {"name": "r²SCAN+rVV10", "program": "dft", "known_error": "In our tests on 74 crystals, 83 quadrupole couplings of various elements lay typically 10% from the measured ones, and within 25% four times in five, though small ones can be far off."}, "notes": ["The gradients are for atoms at rest. Vzz is the tensor's principal value of largest size. A coupling is the size of eQVzz/h, for the isotope's tabulated quadrupole moment Q (Stone, IAEA, INDC(NDS)-0833, 2021). A site's number counts its element's sites in the structure's order.", "Spin–orbit coupling is left out, which can move the gradients at and beside Tl. In our tests it moved some heavy elements' by next to nothing, and Bi's in Bi₂Se₃ by over half.", "We haven't compared a gradient at Tl with measurement, so the known error doesn't cover it.", "The remaining notes are on the crystal's structure and ground state.", "The gap in r²SCAN+rVV10 is typically 20 to 30% too narrow, by our tests."], "structure": {"cell": {"a": 5.611, "b": 5.578, "c": 11.419, "beta": 100.61}, "sites": [["Tl", "4i", 0.1894, 0, 0.3949], ["Ca", "2a", 0, 0, 0], ["Nb", "4i", 0.4168, 0, 0.818], ["O", "2b", 0, 0.5, 0], ["O", "4i", 0.38, 0, 0.652], ["O", "8j", 0.1931, 0.2536, 0.8385]], "relaxed_in": "r²SCAN+rVV10", "starting_structure": "a calculated one from the Alexandria database"}, "values": {"sites": {"Tl": {"Vzz_1e21_V_per_m2": -11.5, "asymmetry": 0.71}, "Ca": {"Vzz_1e21_V_per_m2": 0.53, "asymmetry": 0.48, "isotope": "43Ca", "quadrupole_coupling_size_MHz": 0.519, "highest_NQR_line_MHz": 0.109}, "Nb": {"Vzz_1e21_V_per_m2": -9.44, "asymmetry": 0.13, "Vzz_axis": "along c (towards a neighbouring O)", "isotope": "93Nb", "quadrupole_coupling_size_MHz": 73.1, "highest_NQR_line_MHz": 12.2}, "O1": {"Vzz_1e21_V_per_m2": 1.22, "asymmetry": 0.34, "isotope": "17O", "quadrupole_coupling_size_MHz": 0.757, "highest_NQR_line_MHz": 0.222}, "O2": {"Vzz_1e21_V_per_m2": -3.54, "asymmetry": 0.07, "isotope": "17O", "quadrupole_coupling_size_MHz": 2.19, "highest_NQR_line_MHz": 0.657}, "O3": {"Vzz_1e21_V_per_m2": -2.11, "asymmetry": 0.39, "isotope": "17O", "quadrupole_coupling_size_MHz": 1.31, "highest_NQR_line_MHz": 0.381}}}, "ground_state": {"method": "r²SCAN+rVV10", "program": "dft", "energy_above_hull_meV_per_atom": 18, "magnetic_order": "none"}, "notes_on_the_results": {"notes": ["By Löwdin's projections, Nb's d orbitals hold 3.07 electrons, and dxy + dx²−y² − (dxz + dyz)/2 − dz² is −0.12, with z along the axis of Vzz. These counts move charge from anions to cations, so they compare only between sites with like neighbours, and to about 0.03 electron. A positive imbalance makes Vzz more positive, but uneven p orbitals, which aren't counted, often outweigh it."]}, "run_times": {"this_property": ["r²SCAN+rVV10 single point with electric field gradients (12 atoms, 256 k-points): 9 s on 16 vCPUs (Intel Xeon).", "r²SCAN+rVV10 single point (12 atoms, 256 k-points): 10 s on 16 vCPUs (Intel Xeon).", "Together these used 5.1 vCPU-minutes."]}}